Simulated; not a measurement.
{"formula": "LiWF5", "space_group": "C2/c", "property": "altermagnetism and spin splitting", "method": {"name": "r²SCAN+U (U = 3 eV on W)", "program": "dft", "known_error": "Its classing of a given order agreed with a second analysis for all 137 antiferromagnets in our tests, and r²SCAN overstated the largest splitting by 40% in the one metal that we set against photoemission (Yang et al., arXiv:2405.12575)."}, "notes": ["These values belong to the calculated collinear order, which may well not be the real one, and another order would have others.", "The remaining notes are on the crystal's structure and ground state.", "The gap in r²SCAN+U may be too narrow, but a U on Mo or W can also open a gap in a crystal that is really a metal.", "The magnetic orders were compared without spin–orbit coupling, which is strong on W, and can change which is lowest.", "r²SCAN+U can choose the wrong magnetic order, or give one to a crystal that really has none."], "caution": "Some of these results are doubtful; see the notes after them.", "values": {"is_altermagnet": true, "largest_spin_moment_within_a_sphere_μB": 0.91, "wave_type": "d", "mean_splitting_in_the_top_1_eV_of_filled_states_eV": 0.006, "mean_splitting_in_the_bottom_1_eV_of_empty_states_eV": 0.036, "largest_splitting_in_those_filled_states_eV": 0.029, "is_clearly_below_other_sorts_of_order": false, "best_other_order_less_best_altermagnet_meV_per_magnetic_atom": 0.0}, "structure": {"cell": {"a": 8.384, "b": 6.814, "c": 7.876, "beta": 119.2}, "sites": [["Li", "4e", 0, 0.4469, 0.25], ["W", "4a", 0, 0, 0], ["F", "4e", 0, 0.912, 0.25], ["F", "8f", 0.0325, 0.2719, 0.4499], ["F", "8f", 0.2374, 0.4613, 0.8562]], "relaxed_in": "r²SCAN+U (U = 3 eV on W)", "starting_structure": "a calculated one from the Alexandria database"}, "ground_state": {"method": "r²SCAN+U", "program": "dft", "energy_above_hull_meV_per_atom": 11, "magnetic_order": "antiferromagnetic"}, "notes_on_the_results": {"notes": ["In the calculated order, spins are opposed in all of the W–W pairs at 3.94 Å and in all at 5.35 Å. The real crystal's pattern can be another.", "It is an altermagnet, of d-wave type. No translation or inversion takes one spin's atoms to the other's, but a twofold rotation does. So the two spins' bands are split, with a sign that changes across two surfaces through Γ. Of the orders that were searched, the best that isn't an altermagnet lies within 0.5 meV per W of it, which is too close to rank. That compares the best order of each sort on the structure and k-points of the search's rougher runs, and so leaves out what each gains by relaxing. An order that alternates from cell to cell is no altermagnet. For each of the 5 distinct ways to double the cell, the one that is most like this order was also run, with no atom moved from this order's own relaxed structure. The lowest of those, which alternates across the (110) planes, lies within 0.5 meV per W of it, which is too close to rank. The energy that is given for the best other order counts the lowest of the doubled cells too.", "The splittings leave out spin–orbit coupling, and are between each band and the same band of the other spin at its k-point. A mean splitting is over a mesh of 1,009 k-points that is skewed to keep off the planes where symmetry allows no splitting. The largest splitting found in the top 1 eV of the filled states is 0.029 eV, between −0.03 and 0.00 eV from the valence top, at the zone-boundary point k = (0.5, 0.5, −0.5). Bands are paired in order of energy, which understates a splitting where they cross. Here k is in the reciprocal axes of the conventional cell. Spin–orbit coupling can quench or turn the moments of W, so the real order is unsure.", "The remaining notes are on the crystal's structure and ground state.", "The lowest calculated mixture of competing phases rests on the fitted energy of W, with which that metal's compounds are usually off by 0.1 eV for each of its atoms, and seldom by over 0.3. Alloys and other metal-rich compounds of W are left out in r²SCAN+U, and one of them might lower the mixture."]}, "run_times": {"this_property": ["r²SCAN+U single point with band energies (14 atoms, 192 k-points, bands at 504 k-points, spin-polarised): 55 s on 16 vCPUs (Intel Xeon).", "r²SCAN+U single point, 6 runs (spin-polarised): from 10 s (14 atoms, 128 k-points) to 39 s (28 atoms, 64 k-points) on 16 vCPUs (Intel Xeon), summing to 2.6 min.", "Together these used 56 vCPU-minutes."]}}